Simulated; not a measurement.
{"formula": "Ni2Rh4Sn2B", "space_group": "I4/mmm", "property": "vacancy", "of": {"defect": "Rh vacancy", "charge": 0}, "method": {"name": "r²SCAN supercell, relaxed in a fixed cell", "program": "dft", "known_error": "In 25 pure metals the vacancy's energy was 0.3 eV from the measured one on average and up to 1.1 eV off; no alloy or metallic compound was checked, and of magnetic compounds only two oxides, whose O vacancies were 0.3 and 0.9 eV too high."}, "notes": ["It is in a ferromagnetic supercell of 54 atoms that repeats every 9.5 Å.", "In the compound the chemical potential of Rh is at most its element's, and wherever it is lower, the vacancy costs less by as much.", "The values leave out spin–orbit coupling."], "caution": "The crystal's structure or ground state is in some doubt; see the notes after the results.", "values": {"formation_energy_with_its_atom_put_in_its_element_eV": 1.3, "the_same_with_no_atom_moved_eV": 1.51, "element_as": "fcc Rh (space group Fm-3m)", "change_of_net_moment_muB": -0.9}, "structure": {"cell": {"a": 5.669, "c": 7.611}, "sites": [["Ni", "4e", 0, 0, 0.2592], ["Rh", "8h", 0.2547, 0.2547, 0], ["Sn", "4d", 0, 0.5, 0.25], ["B", "2a", 0, 0, 0]], "relaxed_in": "r²SCAN", "starting_structure": "a calculated one from the Alexandria database"}, "ground_state": {"method": "r²SCAN", "program": "dft", "energy_above_hull_meV_per_atom": 9, "magnetic_order": "ferromagnetic", "kind_of_order_is_decided_in_this_method": false}, "notes_on_the_results": {"notes": ["Relaxing moves the nearest atom, B, by 0.11 Å inwards.", "A learned potential (PET-OMat) gave DFT its first guess, and found no other low minimum by pushing the atoms around this vacancy.", "The remaining notes are on the crystal's structure and ground state.", "The magnetic order is undecided, since the lowest states are too close to rank with confidence. DFT often gives a metal weak moments that the real one lacks, so this one's may not be real."]}, "run_times": {"this_property": ["The learned potential PET-OMat, relaxations of a supercell with a vacancy (53 atoms, 1 defect position): 21 s on 16 vCPUs (AMD EPYC).", "r²SCAN relaxation in a fixed cell, 2 runs (3×3×3 k-mesh, spin-polarised, 4 steps): 95 s (54 atoms) and 3.2 min (53 atoms) on 16 vCPUs.", "r²SCAN single point, 3 runs (spin-polarised): from 57 s (9 atoms, 1,152 k-points) to 17 min (53 atoms, 192 k-points) on 16 vCPUs, summing to 19 min.", "r²SCAN single point (9 atoms, 162 k-points, spin-polarised): 30 s on 4 vCPUs (Intel Xeon).", "Together these used 6.6 vCPU-hours.", "Its runs, timed or not, include those on the perfect crystal, but not any shared ones behind its element's energy."]}}